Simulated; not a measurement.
{"formula": "SrLa2Ni", "space_group": "R3m", "property": "electric field gradients and quadrupole couplings", "method": {"name": "r²SCAN", "program": "our DFT code", "known_error": "In our tests on 74 crystals, none a known magnet or with a U, 83 quadrupole couplings lay typically 10% from the measured ones, but small ones can be far off, and in four salts with nearly degenerate d orbitals Fe's Mössbauer splittings were mostly 1.6 to 3 times too large."}, "notes": ["The gradients are for atoms at rest. Vzz is the tensor's principal value of largest size. A coupling is the size of eQVzz/h, for the isotope's tabulated quadrupole moment Q (Stone, IAEA, INDC(NDS)-0833, 2021). A site's number counts its element's sites in the structure's order.", "The gradient at Ni is less sure than the known error says. In our repeats of gradients over 0.3 × 10²¹ V/m² that passed our other checks, our DFT code's and VASP's sizes differed by over a quarter at 17 of 48 sites of Ni and 12 of 44 of Ir, against 4% of all others.", "The gradients are those of the magnetic state, whose order, uneven filling of the orbitals or slight distortion can give a site a gradient or an asymmetry that the structure's symmetry forbids. Where it makes a site's atoms differ, the largest is given. An NQR line leaves out the hyperfine field of that order, which would split it."], "caution": "Some of these results are doubtful; see the notes after them.", "values": {"sites": {"Sr": {"Vzz_1e21_V_per_m2": 0.32, "asymmetry": 0.0, "isotope": "87Sr", "quadrupole_coupling_size_MHz": 2.38, "highest_NQR_line_MHz": 0.397}, "La1": {"Vzz_1e21_V_per_m2": 2.31, "asymmetry": 0.0, "Vzz_axis": "along c", "isotope": "139La", "quadrupole_coupling_size_MHz": 11.5, "highest_NQR_line_MHz": 2.46}, "La2": {"Vzz_1e21_V_per_m2": 2.48, "asymmetry": 0.0, "Vzz_axis": "along c", "isotope": "139La", "quadrupole_coupling_size_MHz": 12.3, "highest_NQR_line_MHz": 2.65}, "Ni": {"Vzz_1e21_V_per_m2": -1.1, "asymmetry": 0.0, "isotope": "61Ni", "quadrupole_coupling_size_MHz": 4.33, "highest_NQR_line_MHz": 2.16}}}, "structure": {"cell": {"a": 4.165, "c": 30.291}, "sites": [["Sr", "3a", 0, 0, 0], ["La", "3a", 0, 0, 0.2176], ["La", "3a", 0, 0, 0.4516], ["Ni", "3a", 0, 0, 0.8354]], "relaxed_in": "r²SCAN", "starting_structure": "a calculated one from the Alexandria database"}, "ground_state": {"method": "r²SCAN", "program": "our DFT code", "energy_above_hull_meV_per_atom": 72, "magnetic_order": "ferromagnetic", "kind_of_order_is_decided_in_this_method": false}, "notes_on_the_results": {"notes": ["At Sr and Ni, a coarser mesh of k-points may change the gradient by up to a quarter, or by 0.04 × 10²¹ V/m² where it is small.", "The remaining notes are on the crystal's structure and ground state.", "The magnetic order is undecided, since a rougher run with opposed spins, which are slight within the atomic spheres, ended near or below parallel spins and wasn't followed up. DFT often gives a metal weak moments that the real one lacks, so this one's may not be real."]}, "run_times": {"this_property": ["Our DFT code, r²SCAN single point with electric field gradients, 2 runs (4 atoms, spin-polarised): 7.8 min (3,267 k-points) and 20 min (7,744 k-points) on 16 vCPUs (Intel Xeon)."]}}